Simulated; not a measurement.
{"series": "N crossing amorphous Ti–Si–N with 43 to 50% N", "what_changes": "the share of Si", "about": "These values are gathered from the members' own records, and the series may have further members that aren't given here. A pair of members is compared in the methods that have both. The methods disagree on it if two put it in opposite orders, each by more than any stated margin, and it's otherwise too close to tell if one is within that margin. Signs are counted likewise. A percentage is null where the mean size is within the margin. Agreement between methods doesn't show that they're right.", "quantities": [{"quantity": "the solution energy at a cell's lowest site, from the element's gas (or diamond, or α-boron), in eV", "methods_and_checks": ["Plane-wave PAW DFT in VASP 6.6.1, as means over periodic cells of 100 to 120 atoms that learned potentials quenched. The learned potential PET-MAD-S 1.6 mapped the guest's sites and hops. r²SCAN chose among them, and relaxed the lowest site and the highest saddle. PBEsol and RPBE are single points on those structures, scaled to their own volumes of the host, and may themselves prefer others. No value includes vibrations, and the search can miss a lower site or chain. Between the cells of one glass, the activation energy of diffusion has a standard deviation of about 15%. The solution energy's is 0.06 eV for H in alloys and 0.2 eV in nitrides and carbides (of a typical 0.4 eV), 0.2 to 0.3 eV for N, O and F (about 10%), 0.3 to 0.4 eV for B, C and Cl (35 to 50%), and 0.2, 0.45 and 0.7 eV for He, S and Ar (about 20%). Br's is 0.7 eV, as large as its typical value. A smaller difference between two hosts may be chance. This sort of case hasn't been checked against measurements. For H in metallic glasses, the same calculation mostly gave barriers that were too high, by 30 to 80%, and too low a D."], "members": [{"member": "amorphous TiN", "note": "The chain is one on which the added N atom itself travels. Trading places with the host's own N wasn't searched, and may be easier. Its record lists doubts.", "r²SCAN": -2.39, "PBEsol": -2.22, "RPBE": -1.63}, {"member": "amorphous Ti₄₂Si₈N₅₀", "note": "The chain is one on which the added N atom itself travels. Trading places with the host's own N wasn't searched, and may be easier. Its record lists doubts.", "r²SCAN": -2.34, "PBEsol": -2.22, "RPBE": -1.65}, {"member": "amorphous Ti₃₅Si₂₂N₄₃", "note": "The chain is one on which the added N atom itself travels. Trading places with the host's own N wasn't searched, and may be easier. Its record lists doubts.", "r²SCAN": -2.07, "PBEsol": -1.97, "RPBE": -1.38}], "agreement": {"margin": 0.05, "all methods": {"on_each_member's_sign": {"agree": 3, "disagree": 0}, "on_each_pair's_order": {"agree": 2, "disagree": 0, "too_close_to_tell": 1}}, "PBEsol against r²SCAN": {"on_each_member's_sign": {"agree": 3, "disagree": 0}, "on_each_pair's_order": {"agree": 2, "disagree": 0, "too_close_to_tell": 1}, "mean_difference": 0.13, "mean_absolute_difference_as_percent_of_the_mean_size": 5.7, "mean_absolute_difference_in_changes_between_members_as_percent_of_their_mean_size": 21.9}, "RPBE against r²SCAN": {"on_each_member's_sign": {"agree": 3, "disagree": 0}, "on_each_pair's_order": {"agree": 2, "disagree": 0, "too_close_to_tell": 1}, "mean_difference": 0.713, "mean_absolute_difference_as_percent_of_the_mean_size": 31.5, "mean_absolute_difference_in_changes_between_members_as_percent_of_their_mean_size": 21.9}}}, {"quantity": "the activation energy of permeation: the highest saddle on the lowest endless chain, from the element's gas (or diamond, or α-boron), in eV", "methods_and_checks": ["Plane-wave PAW DFT in VASP 6.6.1, as means over periodic cells of 100 to 120 atoms that learned potentials quenched. The learned potential PET-MAD-S 1.6 mapped the guest's sites and hops. r²SCAN chose among them, and relaxed the lowest site and the highest saddle. PBEsol and RPBE are single points on those structures, scaled to their own volumes of the host, and may themselves prefer others. No value includes vibrations, and the search can miss a lower site or chain. Between the cells of one glass, the activation energy of diffusion has a standard deviation of about 15%. The solution energy's is 0.06 eV for H in alloys and 0.2 eV in nitrides and carbides (of a typical 0.4 eV), 0.2 to 0.3 eV for N, O and F (about 10%), 0.3 to 0.4 eV for B, C and Cl (35 to 50%), and 0.2, 0.45 and 0.7 eV for He, S and Ar (about 20%). Br's is 0.7 eV, as large as its typical value. A smaller difference between two hosts may be chance. This sort of case hasn't been checked against measurements. For H in metallic glasses, the same calculation mostly gave barriers that were too high, by 30 to 80%, and too low a D."], "members": [{"member": "amorphous TiN", "note": "The chain is one on which the added N atom itself travels. Trading places with the host's own N wasn't searched, and may be easier. Its record lists doubts.", "r²SCAN": 1.25, "PBEsol": 1.06, "RPBE": 1.64}, {"member": "amorphous Ti₄₂Si₈N₅₀", "note": "The chain is one on which the added N atom itself travels. Trading places with the host's own N wasn't searched, and may be easier. Its record lists doubts.", "PBEsol": 0.88, "RPBE": 1.41}, {"member": "amorphous Ti₃₅Si₂₂N₄₃", "note": "The chain is one on which the added N atom itself travels. Trading places with the host's own N wasn't searched, and may be easier. Its record lists doubts.", "r²SCAN": 0.46, "PBEsol": 0.29, "RPBE": 0.87}]}, {"quantity": "the activation energy of diffusion: the highest saddle on the lowest endless chain, over the lowest site, in eV", "methods_and_checks": ["Plane-wave PAW DFT in VASP 6.6.1, as means over periodic cells of 100 to 120 atoms that learned potentials quenched. The learned potential PET-MAD-S 1.6 mapped the guest's sites and hops. r²SCAN chose among them, and relaxed the lowest site and the highest saddle. PBEsol and RPBE are single points on those structures, scaled to their own volumes of the host, and may themselves prefer others. No value includes vibrations, and the search can miss a lower site or chain. Between the cells of one glass, the activation energy of diffusion has a standard deviation of about 15%. The solution energy's is 0.06 eV for H in alloys and 0.2 eV in nitrides and carbides (of a typical 0.4 eV), 0.2 to 0.3 eV for N, O and F (about 10%), 0.3 to 0.4 eV for B, C and Cl (35 to 50%), and 0.2, 0.45 and 0.7 eV for He, S and Ar (about 20%). Br's is 0.7 eV, as large as its typical value. A smaller difference between two hosts may be chance. This sort of case hasn't been checked against measurements. For H in metallic glasses, the same calculation mostly gave barriers that were too high, by 30 to 80%, and too low a D."], "members": [{"member": "amorphous TiN", "note": "The chain is one on which the added N atom itself travels. Trading places with the host's own N wasn't searched, and may be easier. Its record lists doubts.", "r²SCAN": 3.64, "PBEsol": 3.28, "RPBE": 3.27}, {"member": "amorphous Ti₄₂Si₈N₅₀", "note": "The chain is one on which the added N atom itself travels. Trading places with the host's own N wasn't searched, and may be easier. Its record lists doubts.", "r²SCAN": 3.35, "PBEsol": 3.1, "RPBE": 3.07}, {"member": "amorphous Ti₃₅Si₂₂N₄₃", "note": "The chain is one on which the added N atom itself travels. Trading places with the host's own N wasn't searched, and may be easier. Its record lists doubts.", "r²SCAN": 2.53, "PBEsol": 2.26, "RPBE": 2.25}], "agreement": {"margin": 0.05, "all methods": {"on_each_member's_sign": {"agree": 3, "disagree": 0}, "on_each_pair's_order": {"agree": 3, "disagree": 0}}, "PBEsol against r²SCAN": {"on_each_member's_sign": {"agree": 3, "disagree": 0}, "on_each_pair's_order": {"agree": 3, "disagree": 0}, "mean_difference": -0.293, "mean_absolute_difference_as_percent_of_the_mean_size": 9.2, "mean_absolute_difference_in_changes_between_members_as_percent_of_their_mean_size": 9.9}, "RPBE against r²SCAN": {"on_each_member's_sign": {"agree": 3, "disagree": 0}, "on_each_pair's_order": {"agree": 3, "disagree": 0}, "mean_difference": -0.31, "mean_absolute_difference_as_percent_of_the_mean_size": 9.8, "mean_absolute_difference_in_changes_between_members_as_percent_of_their_mean_size": 8.1}}}]}